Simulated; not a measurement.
{"formula": "CdSnP2", "space_group": "I-42d", "property": "point defect", "of": {"defect": "interstitial Sn"}, "method": {"name": "HSE06 supercell at one k-point, with the atoms held where r²SCAN+rVV10 left them after a search in PBEsol, and corrected for its size", "program": "VASP 6.6.1, with our DFT code for the band gap and the permittivities, and pydefect 0.10.1 for the correction", "known_error": "This sort of defect wasn't checked systematically, but donors' levels deeper than 0.1 eV were 0.3 eV from measured ones on average, and anion vacancies' 0.5 eV."}, "notes": ["Charges from +4 to 0 were calculated, in a supercell of 48 atoms whose images lie 11.0 Å apart. There, at one mean-value k-point, away from Γ, VASP relaxed 19 defect structures with PBEsol, and then, with r²SCAN+rVV10, the best at each charge that the defect held. A relaxation stops, often at its first step in the second functional, once it is predicted to gain under 4 meV more in the first or 8 meV in the second, and that gain is counted. One that runs out of steps may have up to 50 meV left. The size correction (after Kumagai and Oba) uses a static permittivity of 13.2 to 13.4 by axis.", "VASP then ran HSE06 on three of the defect's structures and on the perfect cell, with the atoms held. Those are the states that were stable in r²SCAN or might become so, and the hybrid hasn't tested any other charge. The valence-band top is the perfect cell's highest level, moved by r²SCAN's step from its k-point to the true top, and the gap of 1.2 eV is HSE06's by our DFT code. These values leave out spin–orbit coupling, which hardly changes the ground state's gap."], "caution": "Some of these results are doubtful; see the notes after them.", "structure": {"cell": {"a": 5.91, "c": 11.553}, "sites": [["Cd", "4a", 0, 0, 0], ["Sn", "4b", 0, 0, 0.5], ["P", "8d", 0.2571, 0.25, 0.125]], "relaxed_in": "r²SCAN+rVV10", "starting_structure": "a calculated one from the Materials Project"}, "values": {"host_band_gap_eV": 1.2, "stable_charges": [2, 1, 0], "further_charges_may_be_stable": true, "transition_levels": [{"charges": "+2/+1", "above_valence_band_eV": 0.93, "below_conduction_band_eV": 0.27}, {"charges": "+1/0", "above_valence_band_eV": 1.0, "below_conduction_band_eV": 0.2}]}, "ground_state": {"method": "r²SCAN+rVV10", "program": "our DFT code", "energy_above_hull_meV_per_atom": 0, "magnetic_order": "none"}, "notes_on_the_results": {"notes": ["As the Fermi level rises through the gap, the defect's charge goes from +2 to +1, then 0. (+2/+1) lies 0.93 eV above the valence-band top and 0.27 eV below the conduction-band bottom. (+1/0) lies 1.00 eV above the valence-band top and 0.20 eV below the conduction-band bottom. No negative state was found to be stable in the gap.", "Counting from the valence-band top, the study from r²SCAN+rVV10's energies, in the same gap, has (+2/+1) at 0.83 eV; (+1/0) at 0.91 eV.", "At a charge of +2, it has 6 P at 2.71 to 3.20 Å, 2 Cd at 2.84 to 2.88 Å and 2 Sn at 3.00 Å. At a charge of +1, with one unpaired electron and 51% of the atoms' spin on one P and one Sn, it has 1 P at 2.50 Å, 2 Sn at 2.70 to 2.79 Å and 1 Cd at 2.83 Å, and one P atom has moved 2.4 Å away from it. At a charge of 0, it has 1 P at 2.50 Å, 2 Sn at 2.71 to 2.76 Å and 2 Cd at 2.82 to 2.96 Å, and one P atom has moved 2.4 Å away from it.", "No run was made at a negative charge, since the search stops where PBEsol shows no level of the defect's own for more electrons, so such a state isn't ruled out.", "Each charge's spin was chosen in PBEsol, at a k-point that splits degenerate levels, so a higher one may be the true one. Only its likeliest places were calculated, so a lower one may have been missed. At a charge of +1 and 0 it has pushed one P so far that it may have taken that atom's site, and left that atom as the interstitial. The two may then cost less apart. Only the nearest neighbours are listed, so longer bonds may be left out.", "The charge +1 is stable by only 0.03 eV, which is within this method's error, so it may not be stable at all.", "The remaining notes are on the crystal's structure and ground state.", "At its size, the gap in r²SCAN+rVV10 is typically 20 to 40% too narrow, by our tests, and can be under half the real one."]}, "run_times": {"this_property": ["Our DFT code, r²SCAN single point, 2 runs (8 atoms): 8 s (75 k-points) and 13 s (200 k-points) on 4 vCPUs (AMD EPYC).", "Our DFT code, r²SCAN single point with band energies, 3 runs (8 atoms): from 8 s (5×5×5 k-mesh, bands at 4 k-points) to 20 s (147 k-points, bands at 70 k-points) on 4 vCPUs (AMD EPYC), summing to 37 s.", "Our DFT code, HSE06 single point (8 atoms, 75 k-points): 27 s on 16 vCPUs (AMD EPYC).", "Our DFT code, r²SCAN DFPT Γ-point phonons, permittivity and Born charges with their ground state (8 atoms, 147 k-points, 147-point k-mesh for the density and further k-points of its own for the field's response): 46 s on 16 vCPUs (AMD EPYC).", "pydefect, finite-size charge corrections, 21 runs: 2 to 3 s each on 4 vCPUs (AMD EPYC), summing to 45 s.", "Its runs, timed or not, include those on the perfect crystal, and the semilocal search for the defect's structures."]}}